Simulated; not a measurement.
{"material": "amorphous SiO₂/largely crystalline HfO₂ with an oxide layer of Bi, at 10.9×10¹⁴ cations/cm²", "family": "thinner and thicker dipole layers between amorphous silica and largely crystalline hafnia", "design": {"dopant": "Bi", "codopant": null, "share": 50, "cations": 12}, "added_cations_1e14_per_cm2": {"Bi": 10.88}, "method": "Learned potentials made this structure. NEP89 quenched the two films, and PET-MAD relaxed them, and then, with every mass set to 25 u, melted the middle of the stack at 5000 K, held it at 3200 K for 4.5 ps, cooled it to 1400 K in 9 ps and then to 100 K, and relaxed it. r²SCAN at 500 eV (PAW, Γ point, dipole correction) then relaxed it for up to 12 steps, towards 0.12 eV/Å. Atoms tagged 0 stayed where the potentials put them, and those tagged 2 moved as one body. The undoped stacks' and crystalline oxides' values were calculated beforehand in the DFT code, with the same PAW files. A threshold shift is the vacuum step of a blank, which is the same stack with a layer of HfO₂, less this stack's. The blank's layer has as many cations as this one. What HSE06 adds to the blank is taken from a blank with eight. No cell was tested for whether bonds still join the silica to the hafnia.", "check_against_measurements": "At this dose the method failed its check. With La, Al and Y, mean shifts from the blank were 0.37 V off, where predicting no shift gives 0.29, though the three came out in the measured order. From the stack with no layer, which wasn't the check's zero, they were 0.20 V off. The measured values were interpolated or scaled from other doses, and the other elements and quantities are unchecked at this one. No measured shift was compared for Bi.", "limits": "There is no silicon channel, gate metal or fixed charge, and the layer was put at the interface by hand. The potentials have no explicit long-range electrostatics. PET-MAD's energies favour large dipoles more than r²SCAN's do, so it probably exaggerates differences between layers. The slab's free faces can set its gap. The melt's height is fixed by an assumed volume for each oxide, which the added thickness mostly repeats.", "note": "This is one small glass. Its step scatters from glass to glass by 0.6 to 1.2 V, depending on the layer, so only the mean of many is a prediction. A state's shares are as the DFT code divides it among the atoms, and another division would give other shares.", "zero_of_the_shifts": "The blank only adds HfO₂ to HfO₂, which should shift nothing, yet its vacuum step lies 0.41 ± 0.05 V from that of the stack with no layer, for an unknown cause. So the zero of these shifts is unsure by about that much, and those from the blank were mostly more negative than the measured ones.", "threshold_shift_of_all_cells_V": {"mean": -0.987, "standard_error": 0.062, "cells": 127, "mean_from_the_stack_with_no_layer": -0.577}, "r2SCAN": {"vacuum_step_hafnia_less_silica_eV": -1.124, "slab_gap_eV": 2.932, "highest_filled_state_shares": {"O": 0.78, "Si": 0.0, "Hf": 0.03, "Bi": 0.19}, "lowest_empty_state_shares": {"O": 0.42, "Si": 0.0, "Hf": 0.05, "Bi": 0.52}, "threshold_shift_V": -0.313, "largest_force_left_eV_per_angstrom": 0.106, "dopants": {"Bi": {"effective_coordination_number": 3.7, "oxygen_bond_angstrom": 2.205, "share_of_its_oxygens_on_Si": 0.24, "share_of_its_oxygens_on_Hf": 0.67}}, "Si_O_Si_bridges": 44, "oxygens_on_one_Si": 8, "O_O_bonds": 0}, "structure_from_the_learned_potentials": {"cell_angstrom": [10.5, 10.5, 31.0], "elements": "O O O O Si O Si O O O O O Si O O Si Si Si O Si Si O O O Si O Si O O Si O O O Si O O O O O Si Si O O Si O O O O O Si Si O O O O O O Si Si O Si O O O Si Si O O Si O O Si O Hf Hf O O O O O O O O O O O O Hf O O Hf Hf O O O Hf Hf O O Hf O Hf Hf O Hf Hf Hf Hf O O Hf O Hf O O O O O O O O O O Hf O O O O Hf Hf Hf Hf O O O O Hf O Hf O O Hf O O O Bi Bi O O O Bi O O O O O O O Bi Bi Bi O O Bi O O O Bi O Bi Bi Bi O Bi", "tags": "010011110010000101000110111100010010000011101100100010111111000110101101212112222211122112221222111211121121112222121111211121222112122222212111111111111111111111111111111111", "positions_angstrom": [[7.958, 3.794, 7.55], [6.023, 8.608, 10.034], [5.118, 6.359, 5.25], [9.864, 5.05, 5.999], [2.882, 9.69, 9.473], [0.745, 2.79, 9.634], [2.968, 4.558, 11.059], [2.882, 9.527, 14.479], [9.252, 0.925, 7.701], [0.346, 1.408, 5.568], [4.551, 4.318, 11.499], [6.62, 9.999, 7.564], [1.799, 3.466, 8.512], [5.679, 4.941, 7.339], [5.818, 0.955, 5.391], [1.649, 7.518, 11.187], [1.825, 1.175, 6.246], [6.079, 8.709, 11.668], [1.164, 7.209, 6.457], [4.845, 2.131, 5.942], [5.746, 4.946, 5.706], [6.302, 3.665, 9.586], [6.312, 2.185, 11.669], [1.703, 10.051, 6.251], [0.921, 1.326, 10.329], [4.778, 8.817, 12.631], [7.862, 6.16, 11.606], [7.087, 4.742, 11.764], [5.318, 7.782, 7.579], [0.31, 5.913, 7.031], [3.46, 8.271, 5.905], [0.847, 1.381, 11.935], [8.858, 8.914, 8.73], [5.643, 9.071, 8.513], [2.674, 8.725, 10.763], [2.117, 8.838, 8.33], [7.311, 4.863, 5.241], [4.976, 3.59, 5.19], [1.847, 2.175, 7.534], [2.095, 8.552, 6.732], [9.441, 7.477, 9.318], [1.081, 7.713, 12.704], [7.748, 0.712, 9.862], [9.296, 1.217, 6.072], [9.177, 6.125, 12.493], [2.991, 3.954, 9.506], [4.357, 10.012, 8.831], [9.771, 6.56, 8.056], [8.257, 6.68, 10.102], [6.4, 3.652, 8.023], [5.002, 7.804, 5.979], [8.697, 2.614, 5.496], [0.28, 7.614, 10.244], [8.28, 0.032, 5.522], [8.733, 1.412, 12.26], [6.937, 10.052, 12.022], [3.605, 1.292, 17.029], [8.98, 0.038, 9.013], [7.423, 0.99, 11.437], [2.505, 6.14, 10.959], [6.719, 10.214, 5.926], [3.318, 1.574, 5.668], [5.481, 2.404, 7.452], [10.291, 0.225, 9.93], [10.167, 1.224, 13.054], [8.514, 4.124, 6.053], [2.323, 0.657, 9.85], [6.064, 8.851, 5.302], [6.005, 3.71, 11.143], [6.854, 7.359, 12.154], [1.253, 4.799, 7.763], [4.474, 9.279, 14.211], [6.347, 2.492, 23.987], [1.2, 9.417, 21.747], [7.812, 2.49, 25.379], [2.685, 7.984, 21.554], [10.462, 4.309, 22.162], [1.094, 5.993, 23.99], [1.095, 9.497, 23.986], [1.097, 2.496, 23.996], [9.07, 9.506, 23.789], [3.858, 7.746, 25.746], [10.431, 6.123, 20.124], [3.778, 9.556, 19.409], [1.37, 2.512, 20.862], [6.664, 4.238, 25.809], [3.822, 9.507, 23.79], [8.333, 6.481, 16.115], [2.183, 6.764, 15.692], [3.857, 4.244, 25.756], [5.234, 7.741, 24.28], [7.817, 5.989, 25.378], [2.652, 4.668, 21.215], [1.42, 7.745, 25.799], [9.073, 2.493, 23.797], [5.228, 0.743, 24.279], [0.255, 7.71, 18.841], [4.412, 2.256, 20.11], [10.363, 0.568, 22.13], [10.478, 0.746, 24.281], [5.253, 0.871, 22.159], [2.041, 5.1, 16.898], [4.436, 9.613, 21.403], [6.67, 7.74, 25.805], [3.789, 6.297, 21.61], [6.684, 5.925, 19.27], [7.817, 9.494, 25.376], [3.206, 2.52, 21.651], [6.682, 7.46, 17.831], [8.96, 7.771, 14.724], [2.567, 5.993, 25.376], [6.344, 9.492, 23.99], [2.565, 2.494, 25.384], [9.104, 4.244, 25.753], [9.811, 3.234, 19.67], [1.413, 0.742, 25.808], [8.005, 3.98, 21.688], [1.932, 3.915, 15.334], [5.148, 7.814, 22.191], [2.599, 3.815, 18.459], [9.104, 0.742, 25.754], [10.28, 7.826, 22.176], [5.021, 4.081, 22.162], [6.381, 2.862, 21.244], [6.661, 0.743, 25.805], [2.034, 6.664, 18.598], [3.855, 0.746, 25.752], [1.416, 4.246, 25.81], [10.482, 7.745, 24.277], [9.654, 2.493, 21.516], [9.197, 5.893, 21.71], [10.481, 4.242, 24.285], [6.235, 9.538, 20.244], [9.071, 5.995, 23.793], [9.109, 7.746, 25.746], [3.824, 5.99, 23.793], [2.566, 9.497, 25.374], [3.822, 2.498, 23.798], [5.229, 4.239, 24.284], [7.0, 2.804, 16.776], [6.346, 5.988, 23.994], [1.096, 4.332, 19.818], [9.736, 7.535, 17.218], [6.312, 3.948, 19.558], [4.807, 3.295, 14.99], [4.537, 5.977, 14.836], [3.834, 7.635, 18.004], [10.297, 2.471, 14.071], [10.242, 10.3, 13.793], [4.706, 6.459, 19.759], [8.11, 9.705, 21.442], [6.61, 5.547, 15.236], [2.091, 3.877, 12.205], [1.723, 9.127, 17.417], [4.997, 8.068, 15.186], [8.063, 5.289, 17.924], [7.918, 1.39, 21.054], [9.243, 4.823, 15.568], [6.918, 3.392, 14.821], [7.124, 9.45, 18.3], [9.11, 3.506, 17.452], [5.101, 0.255, 14.514], [0.821, 9.387, 19.846], [1.166, 8.588, 15.343], [0.354, 4.813, 17.873], [8.815, 9.016, 19.437], [2.699, 0.333, 21.625], [9.458, 8.383, 12.816], [4.184, 5.511, 16.924], [2.273, 0.32, 18.627], [4.676, 3.118, 18.016], [0.575, 4.408, 13.738], [7.632, 6.647, 20.782], [3.47, 1.632, 14.895]]}, "structure_after_r2SCAN": {"cell_angstrom": [10.5, 10.5, 31.0], "elements": "O O O O Si O Si O O O O O Si O O Si Si Si O Si Si O O O Si O Si O O Si O O O Si O O O O O Si Si O O Si O O O O O Si Si O O O O O O Si Si O Si O O O Si Si O O Si O O Si O Hf Hf O O O O O O O O O O O O Hf O O Hf Hf O O O Hf Hf O O Hf O Hf Hf O Hf Hf Hf Hf O O Hf O Hf O O O O O O O O O O Hf O O O O Hf Hf Hf Hf O O O O Hf O Hf O O Hf O O O Bi Bi O O O Bi O O O O O O O Bi Bi Bi O O Bi O O O Bi O Bi Bi Bi O Bi", "tags": "010011110010000101000110111100010010000011101100100010111111000110101101212112222211122112221222111211121121112222121111211121222112122222212111111111111111111111111111111111", "positions_angstrom": [[7.958, 3.794, 7.55], [6.123, 8.652, 10.01], [5.118, 6.359, 5.25], [9.864, 5.05, 5.999], [2.894, 9.7, 9.457], [0.75, 2.806, 9.623], [3.089, 4.563, 10.977], [3.374, 9.886, 14.489], [9.252, 0.925, 7.701], [0.346, 1.408, 5.568], [4.671, 4.404, 11.42], [6.62, 9.999, 7.564], [1.799, 3.466, 8.512], [5.679, 4.941, 7.339], [5.818, 0.955, 5.391], [1.737, 7.522, 11.138], [1.825, 1.175, 6.246], [6.26, 8.789, 11.627], [1.164, 7.209, 6.457], [4.845, 2.131, 5.942], [5.746, 4.946, 5.706], [6.389, 3.673, 9.586], [6.408, 2.233, 11.684], [1.703, 10.051, 6.251], [0.956, 1.338, 10.301], [4.972, 9.009, 12.568], [7.987, 6.22, 11.659], [7.198, 4.798, 11.778], [5.318, 7.782, 7.579], [0.31, 5.913, 7.031], [3.46, 8.271, 5.905], [0.951, 1.415, 11.892], [8.858, 8.914, 8.73], [5.643, 9.071, 8.513], [2.761, 8.726, 10.736], [2.117, 8.838, 8.33], [7.311, 4.863, 5.241], [4.976, 3.59, 5.19], [1.847, 2.175, 7.534], [2.095, 8.552, 6.732], [9.492, 7.495, 9.319], [1.236, 7.771, 12.667], [7.828, 0.802, 9.863], [9.296, 1.217, 6.072], [9.276, 6.209, 12.573], [3.047, 3.948, 9.436], [4.357, 10.012, 8.831], [9.771, 6.56, 8.056], [8.347, 6.703, 10.145], [6.4, 3.652, 8.023], [5.002, 7.804, 5.979], [8.697, 2.614, 5.496], [0.355, 7.626, 10.215], [8.28, 0.032, 5.522], [8.853, 1.584, 12.266], [7.207, 10.074, 11.976], [4.471, 1.662, 16.885], [9.007, 0.044, 9.017], [7.562, 1.078, 11.452], [2.562, 6.131, 10.914], [6.719, 10.214, 5.926], [3.318, 1.574, 5.668], [5.481, 2.404, 7.452], [10.338, 0.215, 9.918], [10.307, 1.38, 13.04], [8.514, 4.124, 6.053], [2.348, 0.671, 9.803], [6.064, 8.851, 5.302], [6.121, 3.76, 11.145], [6.943, 7.409, 12.17], [1.253, 4.799, 7.763], [4.925, 9.56, 14.143], [7.316, 2.9, 23.805], [2.151, 9.82, 21.587], [8.781, 2.898, 25.198], [3.635, 8.388, 21.379], [11.416, 4.717, 21.982], [2.063, 6.4, 23.808], [2.064, 9.905, 23.805], [2.066, 2.903, 23.814], [10.039, 9.913, 23.607], [4.827, 8.154, 25.564], [11.326, 6.515, 19.943], [4.661, 9.922, 19.202], [2.305, 2.916, 20.694], [7.634, 4.646, 25.627], [4.79, 9.914, 23.608], [8.996, 6.745, 16.152], [2.716, 7.02, 15.447], [4.826, 4.652, 25.574], [6.203, 8.148, 24.098], [8.786, 6.397, 25.196], [3.598, 5.078, 21.008], [2.389, 8.153, 25.617], [10.042, 2.901, 23.615], [6.197, 1.15, 24.097], [1.122, 8.112, 18.66], [5.303, 2.609, 19.931], [11.333, 0.968, 21.961], [11.448, 1.153, 24.1], [6.248, 1.253, 21.965], [2.749, 5.379, 16.634], [5.378, 10.014, 21.187], [7.639, 8.148, 25.623], [4.717, 6.698, 21.448], [7.582, 6.24, 19.219], [8.786, 9.902, 25.194], [4.13, 2.927, 21.473], [7.585, 7.718, 17.681], [9.42, 8.035, 14.739], [3.536, 6.4, 25.194], [7.313, 9.9, 23.808], [3.534, 2.902, 25.202], [10.073, 4.652, 25.571], [10.74, 3.598, 19.516], [2.382, 1.15, 25.626], [8.944, 4.357, 21.504], [2.415, 4.116, 15.162], [6.1, 8.221, 21.991], [3.411, 4.137, 18.236], [10.073, 1.15, 25.572], [11.246, 8.223, 22.0], [5.972, 4.471, 21.987], [7.323, 3.209, 21.105], [7.63, 1.15, 25.623], [2.858, 6.944, 18.419], [4.824, 1.153, 25.57], [2.385, 4.654, 25.629], [11.451, 8.153, 24.095], [10.618, 2.881, 21.351], [10.141, 6.29, 21.541], [11.45, 4.65, 24.103], [7.169, 9.943, 20.011], [10.04, 6.403, 23.611], [10.078, 8.154, 25.564], [4.793, 6.398, 23.611], [3.535, 9.905, 25.192], [4.791, 2.905, 23.616], [6.198, 4.647, 24.102], [7.801, 3.108, 16.663], [7.314, 6.396, 23.812], [2.006, 4.74, 19.634], [10.534, 7.835, 17.085], [7.185, 4.285, 19.435], [5.549, 3.631, 14.809], [5.302, 6.264, 14.61], [4.648, 7.898, 17.813], [10.508, 2.669, 14.002], [10.359, 10.468, 13.792], [5.599, 6.807, 19.575], [9.046, 10.098, 21.235], [7.3, 5.867, 15.207], [2.259, 3.802, 12.093], [2.475, 9.376, 17.3], [5.54, 8.368, 15.082], [8.939, 5.541, 17.915], [8.89, 1.756, 20.869], [9.853, 5.038, 15.5], [7.72, 3.731, 14.712], [8.015, 9.758, 18.072], [9.941, 3.745, 17.362], [5.684, 0.485, 14.343], [1.698, 9.774, 19.714], [1.685, 8.837, 15.254], [1.128, 5.143, 17.693], [9.722, 9.41, 19.209], [3.657, 0.733, 21.446], [9.686, 8.54, 12.806], [4.853, 5.864, 16.673], [3.131, 0.647, 18.436], [5.494, 3.48, 17.871], [0.937, 4.572, 13.665], [8.538, 7.053, 20.677], [4.202, 1.992, 14.759]]}, "run_times": ["melt and quench of 2 cells with the learned potential PET-MAD, 64 runs (174 atoms): 2,103 to 5,799 s each on 4 vCPUs (AMD EPYC, Intel Xeon).", "r²SCAN relaxation, 127 runs (174 atoms): 125 to 728 s each on 16 vCPUs (AMD EPYC, Intel Xeon).", "HSE06 single point, 4 runs (174 atoms): 515 to 901 s each on 16 vCPUs (AMD EPYC)."]}